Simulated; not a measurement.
{"material": "amorphous Ga₉Se₉₁", "nominal_atomic_percent": {"Ga": 9.0, "Se": 91.0}, "how_its_cells_were_made": "A learned potential (a NEP) cooled 6 melts of about 100 atoms (starting temperature 1200 K) at 0.7 K/ps, under 0.3 GPa, and another, PET-MAD, annealed them. VASP, in r²SCAN+rVV10 without spin, then relaxed each glass's atoms and volume at 0 K. The melts were cooled under a load, which was chosen to bring six trial glasses near their measured densities. So fast a quench leaves more disorder than a real glass has, and the composition may really crystallise or unmix.", "cell": "Number 1 of 5. One cell's values scatter about the glass's.", "atoms_in_the_cell": {"Ga": 10, "Se": 94}, "structure": {"method": "A learned potential's quench, last relaxed in r²SCAN+rVV10 by our DFT code.", "cubic_cell_side_angstrom": 14.686, "positions_angstrom": {"Ga": [[2.62, 13.64, 8.43], [5.37, 12.13, 6.69], [4.64, 12.81, 2.97], [12.09, 13.47, 9.06], [14.21, 12.98, 6.21], [3.84, 9.47, 4.6], [7.63, 14.25, 4.32], [9.9, 0.91, 1.89], [7.37, 10.47, 4.07], [7.86, 12.81, 1.03]], "Se": [[12.85, 0.98, 4.09], [1.48, 4.3, 3.52], [11.28, 3.1, 14.54], [7.89, 8.71, 10.55], [10.34, 3.39, 11.05], [9.02, 8.7, 7.42], [10.71, 1.08, 10.85], [9.59, 7.38, 11.41], [11.96, 13.98, 5.55], [4.07, 10.54, 9.77], [14.6, 8.99, 10.9], [5.47, 0.21, 3.66], [3.36, 6.36, 6.18], [6.56, 9.14, 12.5], [4.18, 8.14, 0.81], [7.02, 0.13, 14.66], [2.56, 13.77, 11.94], [4.54, 6.14, 11.47], [1.57, 3.63, 7.05], [5.22, 3.66, 14.02], [1.22, 3.92, 11.48], [5.82, 5.89, 3.63], [13.93, 7.71, 7.57], [0.22, 2.73, 2.14], [11.1, 10.04, 7.24], [14.16, 7.39, 3.21], [1.41, 0.83, 2.65], [9.17, 7.13, 5.74], [10.93, 2.24, 3.64], [12.51, 10.77, 0.01], [0.2, 4.68, 5.46], [13.84, 6.5, 13.11], [6.29, 3.89, 9.55], [7.8, 1.9, 1.31], [13.13, 0.62, 10.6], [5.87, 0.67, 11.26], [13.0, 5.68, 2.12], [9.38, 13.42, 2.83], [4.79, 13.23, 11.52], [11.36, 0.47, 7.56], [10.99, 9.06, 12.29], [1.74, 6.85, 2.77], [12.19, 6.49, 0.05], [4.95, 14.0, 8.04], [5.35, 3.65, 3.1], [1.86, 2.38, 13.27], [12.46, 6.65, 9.02], [12.76, 11.39, 3.53], [7.69, 2.36, 8.56], [6.51, 1.67, 6.65], [3.88, 3.82, 1.27], [12.4, 9.76, 10.54], [1.4, 14.63, 6.42], [3.05, 7.91, 12.1], [2.72, 9.28, 2.31], [5.53, 10.09, 8.01], [9.37, 6.39, 2.31], [11.54, 4.29, 6.33], [6.55, 5.88, 8.18], [14.51, 1.44, 13.84], [2.06, 11.33, 8.86], [3.6, 11.85, 5.0], [10.07, 8.61, 2.0], [6.04, 8.71, 4.98], [0.34, 1.73, 7.63], [0.26, 11.63, 4.39], [0.78, 10.5, 12.46], [14.6, 9.7, 14.51], [13.73, 4.43, 11.89], [2.28, 8.43, 6.09], [7.62, 12.24, 5.78], [12.54, 4.36, 8.44], [7.08, 6.52, 1.73], [9.33, 4.96, 6.71], [2.43, 7.16, 14.21], [9.69, 9.84, 3.95], [8.12, 9.44, 14.2], [7.94, 14.41, 11.49], [13.74, 11.96, 8.28], [9.4, 3.45, 13.23], [9.04, 11.6, 14.01], [3.11, 0.49, 1.01], [8.35, 13.25, 9.36], [10.31, 12.28, 10.19], [8.52, 1.57, 5.37], [11.38, 0.74, 0.05], [14.01, 14.23, 12.54], [1.92, 0.49, 10.14], [12.44, 8.69, 5.97], [4.45, 6.77, 8.28], [6.26, 11.22, 2.04], [12.86, 12.56, 1.47], [2.95, 12.85, 1.26], [5.9, 5.83, 13.35]]}}, "density": {"method": "The volume that VASP's r²SCAN+rVV10 gave after the learned potential's quench.", "known_error": "It was about 4% under the measured density in 32 chalcogenide glasses and films.", "g_per_cm3": 4.26}, "thermal_conductivity": {"method": "Calculated by the harmonic theory of Allen and Feldman, in r²SCAN+rVV10 without spin, by our plane-wave PAW DFT code. That relaxed the cell's atoms again at its volume, to 0.003 eV/Å, and found its force constants by perturbation theory, at 420 eV and Γ. They were interpolated to 4×4×4 wavevectors. The long-ranged forces of the Born charges are left out in this cell, where the filled and empty levels at that k-point, which may be a defect's, lie within 0.5 eV, and the levels there are smeared by 0.05 eV. A mode's diffusivity sums its couplings to the others by the heat flux, and we gave that sum's delta function a Gaussian's standard deviation of 0.34 meV, which is four spacings of the lower half of the modes. The modes have Bose–Einstein statistics, and the structure is frozen at every temperature. Anharmonicity, the long free paths of sound waves, any electrons' heat and a film's interfaces are left out.", "known_error": "It usually reads low, and it failed its check on changes. For about 35 chalcogenide glasses and films at room temperature, it gave a median of about 0.75 of the measured value, and 0.6 to 1.15 for eight in ten. Most bulk selenides read about 0.7, as did Ge₂Sb₂Te₅, the best-measured film, while one laboratory's films and two Te-rich glasses mostly read high. It followed the changes among bulk Ge–Ga–Se glasses, but among like tellurides it did worse than assuming none. Other temperatures are unchecked, and many such glasses soften or crystallise below 600 K.", "at_300_k_w_per_m_k": 0.13, "along_x_y_and_z_at_300_k_w_per_m_k": [0.134, 0.119, 0.137], "by_temperature_w_per_m_k": {"100 K": 0.12, "150 K": 0.126, "200 K": 0.128, "250 K": 0.129, "300 K": 0.13, "400 K": 0.131, "500 K": 0.131, "600 K": 0.131}}, "notes_on_the_results": {"remarks": ["One melt gave no relaxation. The relaxation stalled."]}, "run_times": ["r²SCAN+rVV10 relaxation, perturbation theory and Allen–Feldman sums in our DFT code (104 atoms): 5,243 s on 16 vCPUs (AMD EPYC)."]}